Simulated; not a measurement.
{"formula": "Cr4Rh3Pt", "space_group": "Pmma", "property": "magnetic ground state among collinear orders", "method": {"name": "r²SCAN", "program": "dft", "known_error": "On metals of V to Ni other than oxides and halides in our tests, it told rightly whether a magnet has a net moment or is an antiferromagnet in 82 of 96, made strong magnets' net moments 14% too large on average, and gave moments to 13 of 22 that have no magnetic order. Its competing phases and elements may have used any of our builds. Put on one zero, their energies agreed within 0.13 meV per atom in nine of ten, but about one magnetic run in fifty ended in another state."}, "notes": ["The moments are spins alone, and a site's is that within a sphere whose radius is about 0.4 of its atom's shortest bond.", "A label such as Cr1 counts that element's sites, in the structure's order.", "The values with spin–orbit coupling rest on a further run, with no atom moved and the spins started along c. All the others leave it out.", "Plain r²SCAN's moments in the antiferromagnetic metals that we tested were about right where the measured ones are large, but 1 to 2 μB too high where those are about 2 μB or less. Plain r²SCAN also gives moments, small or large, to many metals that have no magnetic order.", "r²SCAN's large moments on Cr made several metals' volumes over 5% too large in our tests."], "caution": "Some of these results are doubtful; see the notes after them.", "structure": {"cell": {"a": 8.714, "b": 5.463, "c": 4.635}, "sites": [["Cr", "4g", 0, 0.2484, 0], ["Cr", "4k", 0.25, 0.2468, 0.3495], ["Rh", "2c", 0, 0, 0.5], ["Rh", "2e", 0.25, 0, 0.8542], ["Rh", "2f", 0.25, 0.5, 0.8557], ["Pt", "2d", 0, 0.5, 0.5]], "relaxed_in": "r²SCAN", "starting_structure": "a calculated one from the Alexandria database"}, "values": {"magnetic_order": "antiferromagnetic", "kind_of_order_is_decided_in_this_method": true, "net_moment_μB_per_formula_unit": 0.0, "site_moments_μB": {"Cr1": [2.84, -2.84], "Cr2": [2.97, -2.97]}, "with_spin_orbit": {"sizes_of_spin_moments_μB": {"Cr": {"from": 2.83, "to": 2.97}}}, "without_it_on_the_same_k_points": {"sizes_of_spin_moments_μB": {"Cr": {"from": 2.84, "to": 2.98}}}, "list_of_orders": [{"order": "the ground state's order (spins opposed in all of the Cr1–Cr2 pairs at 2.76 Å, all of the Cr1–Cr1 pairs at 2.77 Å, all of the Cr2–Cr2 pairs at 2.83 Å and all at 4.53 Å)", "energy_meV_per_magnetic_atom": -67}, {"order": "spins opposed in half of the Cr1–Cr2 pairs at 2.76 Å, all of the Cr1–Cr1 pairs at 2.77 Å, all of the Cr2–Cr2 pairs at 2.83 Å and none at 4.53 Å", "energy_meV_per_magnetic_atom": -14.4}, {"order": "spins opposed in all of the Cr1–Cr2 pairs at 2.76 Å, none of the Cr1–Cr1 pairs at 2.77 Å, none of the Cr2–Cr2 pairs at 2.83 Å and none at 4.53 Å", "energy_meV_per_magnetic_atom": 0}]}, "ground_state": {"method": "r²SCAN", "program": "dft", "energy_above_hull_meV_per_atom": null}, "notes_on_the_results": {"notes": ["By their coarse meshes of k-points, the list's energies can be several meV off.", "Spins are opposed in all of the Cr2–Cr2 pairs at 2.70 Å and in all of the Cr1–Cr1 pairs at 2.71 Å.", "This is the lowest state found from 55 collinear starts. The list's distances and energies, per Cr, are from rougher runs with fewer k-points, on the structure relaxed from parallel spins. With the two compared states relaxed and with the full k-points, this state lies 85 meV per Cr below the state that parallel spins led to. Some spins of a parallel start turned over by themselves, so there is no relaxed parallel state to compare with. The list leaves out further states, from +13.7 up."]}}